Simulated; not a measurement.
{"formula": "SiC", "crystal": "4H-SiC", "space_group": "P6_3mc", "property": "how much a point defect lowers the lattice thermal conductivity", "of": {"defect": "Nb on Si's site", "site": "2a (0, 0, 0)", "charge": 0, "unpaired_electrons": 1, "guest's_distance_from_that_site_in_r²SCAN_Å": 0.14, "masses_amu": {"Nb": 92.9, "Si": 28.1}, "1e20_per_cm3_as_percent_of_the_atoms": 0.1}, "series": ["Defects on Si's site in 4H-SiC, at a charge of 0, as scatterers of heat", "Nb on Si's site in 4H-SiC, at each charge, as a scatterer of heat", "Nb on Si's site in different crystals, at a charge of 0, as a scatterer of heat"], "method": {"programs": "VASP 6.6.1 for the forces, phono3py 4.13 for three-phonon scattering and the Boltzmann equation, FourPhonon 1.3 for four-phonon scattering, and our own scripts for the sum over the three lowest branches, isotope scattering (by Tamura's formula), relaxations, force constants and T-matrix", "steps": ["The defect's spin and starting structure were taken from a separate search of ours in VASP, among several structures. By that search's energies in r²SCAN, set against HSE06's band edges, this is its stable charge for Fermi levels from 2.26 to 2.89 eV above the valence-band top, in a gap of 3.14 eV.", "It was relaxed in r²SCAN in supercells of 72 and 256 sites, and from r²SCAN's structure in HSE06 and in PBEsol in 72, each at that method's own lattice constants, with its spin held. Since one k-point can distort a defect in the small supercell, r²SCAN relaxed it there with 3 symmetric ones, and the force that one alone then leaves was taken out of the other two methods' relaxations. Its distances and stretching constants are given for the large supercell in r²SCAN, and for the small one in the other two. ", "In each of those, force constants were calculated for the guest and its first neighbours, and for any far-moved or spin-bearing atoms and their neighbours, by moves of ±0.02 Å, with symmetry used for equivalent atoms. In r²SCAN's small supercell that was done for the nearest 18 atoms, out to about the second neighbours, and every method takes the outer ones' part from there. HSE06 and PBEsol take the change from the small supercell to the large one from r²SCAN. Further out, to about 8 Å, the change in the force constants comes from the defect's strain and the pure crystal's third-order constants.", "Each phonon's rate of scattering is the T-matrix's, which holds to all orders for one defect in an endless crystal (after Mingo and others, 2010). It's averaged over the defect's orientations, multiplied by the concentration, and added to the phonon's other rates. A rate that is given for a frequency is a weighted mean over the phonons within about 12% of it, each scaled to it as the fourth power (or within about 20% and as the square, for the pure crystal's). So near a sharp resonance it can be far from the rate at that very frequency. Mass and bonds interfere, so their separate parts don't add up to the whole. A resonance here is a frequency at which one scattering channel's phase shift rises through an odd multiple of π/2, where that channel scatters as strongly as it can. It may be sharp or very broad, and is counted only if the shift goes on by at least 0.1π before it falls back. The shifts are found with the crystal's spectrum smoothed over about 0.2% of its highest frequency, so a resonance that needs a sharper feature of that spectrum, such as a flat band's edge, isn't counted. In 200 tests on coarser grids of frequencies and wavevectors, 96% gave the same result within 3%. In the others the lowest resonance moved by up to 60%, or was found on only one grid.", "The pure crystal was relaxed in each method, at 0 K and with no thermal expansion. HSE06's was relaxed in r²SCAN with the hybrid's change in the forces and stress added, as found in a supercell of 72 atoms.", "Its harmonic force constants come from moving each atom by ±0.02 Å, in r²SCAN in a supercell of 256 atoms. HSE06's and PBEsol's are those, plus the method's own difference from r²SCAN in 72 atoms. Each supercell has one k-point, away from Γ, and a cutoff of 420 eV. The dipoles' long-range part has VASP's Born charges in PBEsol, and the electronic permittivity in r²SCAN from our DFT code. It's multiplied by 1.02 in HSE06 and 0.92 in PBEsol, as fitted to their distant force constants.", "Its third- and fourth-order constants were fitted to the forces in small, randomly shaken supercells, in r²SCAN and in PBEsol. HSE06 has no fit of its own. It takes r²SCAN's, with the third order multiplied by 1.03, the ratio of the two methods' cubic forces in one shaken supercell.", "The conductivity is the lattice's alone, with three-phonon, four-phonon and natural isotope scattering, and is a mean over directions unless one is named. Relaxation times were summed over a mesh of 3,703 wavevectors, except in the three lowest branches, which our own script summed over 6,000 distinct ones that crowd towards Γ. There the three- and four-phonon rates are interpolated, with the three-phonon ones near Γ calculated on meshes two and four times as fine. For longer waves than were calculated, both are taken to fall as the square of the frequency. What the full solution of the Boltzmann equation adds to the relaxation times' result was taken from a mesh of 1,125 wavevectors, and the tunnelling between branches was added."], "known_error": "This method missed our pass mark against measurements at 300 K. For 11 impurities that give few free carriers, r²SCAN's added thermal resistivity is typically off by a factor of 1.6, either way, where the mark was 1.5. The worst three are off by 2.5 to 3, and the conductivity itself typically by 22%. Of 21 pairs of their samples that differ clearly, 15 are in the right order. A twelfth impurity gave no result. The change in the force constants is cut off beyond the nearest atoms, in every method alike. Against r²SCAN's own forces for a frozen sound wave, on ten dopants, that put the bonds' part of the scattering off by about 10% in the middle of the acoustic band, and by a typical factor of 1.5 (2.7 at worst) at the lowest frequencies tested, either way. Against published calculations of 12 defects, r²SCAN's added resistivity is within 40% for nine. For three shallow dopants it's about two to four times smaller than theirs, which we haven't explained."}, "results": {"r²SCAN": {"mean_conductivity_at_300_K_W_per_m_K": {"pure": 412, "1e17 per cm³": 408, "1e18 per cm³": 382, "1e19 per cm³": 289, "1e20 per cm³": 143, "1e21 per cm³": 45.9}, "defects_per_cm3_that_lower_it_by": {"a tenth": 1.5e+18, "half": 3.7e+19}, "with_1e20_defects_per_cm3": {"fall_at_300_K_percent": 65, "added_thermal_resistivity_at_300_K_m_K_per_kW": 4.6, "conductivity_at_300_K_with_part_of_the_scattering_W_per_m_K": {"the change of mass alone": 183, "the change of the bonds alone": 198}, "other_conductivities_W_per_m_K": {"across c, at 300 K": {"pure": 438, "with_defects": 147}, "along c, at 300 K": {"pure": 360, "with_defects": 134}, "at 200 K": {"pure": 898, "with_defects": 213}, "at 400 K": {"pure": 260, "with_defects": 111}, "at 600 K": {"pure": 150, "with_defects": 79.6}, "with boundaries that limit free paths to 20 nm, at 300 K": {"pure": 32.1, "with_defects": 25.1}, "with boundaries that limit free paths to 100 nm, at 300 K": {"pure": 93.8, "with_defects": 51.3}, "with boundaries that limit free paths to 1000 nm, at 300 K": {"pure": 233, "with_defects": 79.0}}, "below_which_half_of_the_heat_is_carried_by_relaxation_times_at_300_K": {"frequency_THz": {"pure": 5.1}, "free_path_nm": {"pure": 700}}, "mean_scattering_rates_of_phonons_at_300_K_per_ns": {"2 THz": {"by_the_defects": 1.4, "by_their_mass_alone": 0.46, "by_their_bonds_alone": 0.41, "in_the_pure_crystal": 1.9}, "3 THz": {"by_the_defects": 45, "by_their_mass_alone": 3.1, "by_their_bonds_alone": 2.6, "in_the_pure_crystal": 6.6}, "4 THz": {"by_the_defects": 280, "by_their_mass_alone": 16, "by_their_bonds_alone": 13, "in_the_pure_crystal": 6.6}, "6 THz": {"by_the_defects": 130, "by_their_mass_alone": 300, "by_their_bonds_alone": 230, "in_the_pure_crystal": 22}, "8 THz": {"by_the_defects": 97, "by_their_mass_alone": 95, "by_their_bonds_alone": 110, "in_the_pure_crystal": 30}, "12 THz": {"by_the_defects": 84, "by_their_mass_alone": 59, "by_their_bonds_alone": 61, "in_the_pure_crystal": 100}}}, "lowest_resonance": {"frequency_THz": 3.5}, "the_guest's_neighbours": [{"to": "1 C", "distance_Å": 2.03, "stretching_constant_eV_per_Å2": 14.2}, {"to": "2 C", "distance_Å": 2.06, "stretching_constant_eV_per_Å2": 12.0}, {"to": "1 C", "distance_Å": 2.12, "stretching_constant_eV_per_Å2": 10.1}], "Si's_neighbours_in_the_pure_crystal": [{"to": "4 C", "distance_Å": 1.88, "stretching_constant_eV_per_Å2": 10.2}], "principal_stiffnesses_against_moving_that_atom_alone_eV_per_Å2": {"Nb": [16.7, 18.4, 30.7], "Si in the pure crystal": [25.7, 26.7, 26.7]}}, "HSE06": {"no_result": "In r²SCAN, its distortion in the large supercell is much like that in the small one, but turned or mirrored. So the force constants that HSE06 takes from r²SCAN don't fit its own, and no values are given."}, "PBEsol": {"no_result": "In r²SCAN, its distortion in the large supercell is much like that in the small one, but turned or mirrored. So the force constants that PBEsol takes from r²SCAN don't fit its own, and no values are given."}}, "agreement": "Fewer than two methods gave a result, so there's nothing to compare.", "structure": {"host": {"cell_in_Å": {"r²SCAN": {"a": 3.076, "c": 10.071}, "HSE06": {"a": 3.069, "c": 10.048}, "PBEsol": {"a": 3.079, "c": 10.08}}, "sites_in_r²SCAN": [["Si", "2a", 0.0, 0.0, 0.0], ["Si", "2b", 0.3333, 0.6667, 0.25], ["C", "2a", 0.0, 0.0, 0.1874], ["C", "2b", 0.3333, 0.6667, 0.4381]], "starting_structure": "a calculated one from the Alexandria database"}, "the_guest's_place_in_r²SCAN_as_fractions_of_the_cell": [0.017, 0.011, 0.986], "nearby_atoms_in_r²SCAN_in_Å_from_the_guest_with_x_along_a_and_y_in_the_plane_of_a_and_b": [["Nb", 0.0, 0.0, 0.0], ["C", 1.7, 0.97, -0.54], ["C", -1.75, 0.93, -0.56], ["C", -0.06, -1.99, -0.56], ["C", -0.02, -0.02, 2.12], ["C", -0.04, -0.03, -2.96], ["Si", 1.54, 0.88, -2.4], ["Si", -1.62, 0.88, -2.41], ["Si", -0.04, -1.86, -2.41], ["Si", 1.53, 2.68, 0.14], ["Si", -1.6, 2.65, 0.14], ["Si", 3.1, -0.03, 0.14], ["Si", 1.5, -2.72, 0.14], ["Si", -3.16, -0.03, 0.14], ["Si", -1.6, -2.73, 0.14], ["Si", -0.04, 1.76, 2.67], ["Si", 1.51, -0.92, 2.67], ["Si", -1.57, -0.91, 2.66]]}, "notes": {"on all the methods": ["These values are for this defect alone, spread at random, with no clusters or precipitates. The higher concentrations may be far more than the crystal can dissolve.", "Scattering by the defect's spin, or by its hopping between equivalent distortions, is left out.", "Spin–orbit coupling is left out.", "In r²SCAN, the added resistivity at 1e20 per cm³ changes by 4% without the finest mesh of wavevectors, by relaxation times, and by 3.3% if the second neighbours' own force constants come from the strain alone.", "The pure crystal's own force constants and scattering rates were calculated once beforehand, in 392 core-hours, which the runs below leave out."]}, "run_times": ["r²SCAN relaxation in VASP, 6 runs (72 to 256 atoms): 352 to 4,467 s each on 32 vCPUs (AMD EPYC, Intel Xeon).", "r²SCAN relaxation in VASP (72 atoms): 119 s on 16 vCPUs (AMD EPYC).", "r²SCAN force constants in VASP, 4 runs (72 atoms): 1,201 to 4,293 s each on 16 vCPUs (AMD EPYC, Intel Xeon).", "the change in the force constants, and the supercell's stability, 5 runs: 1 to 3 s each on 4 vCPUs (AMD EPYC, Intel Xeon).", "r²SCAN force constants in VASP, 5 runs (256 atoms): 3,733 to 7,983 s each on 32 vCPUs (AMD EPYC, Intel Xeon).", "the T-matrix, and the Boltzmann equation in phono3py, 2 runs: 244 to 395 s each on 16 vCPUs (AMD EPYC, Intel Xeon).", "the scattering's phase shifts, for any resonances, 2 runs: 72 to 73 s each on 16 vCPUs (AMD EPYC).", "HSE06 relaxation in VASP, 2 runs (72 atoms): 1,095 to 1,672 s each on 16 vCPUs (Intel Xeon).", "HSE06 single point, with the orbitals' phases, in VASP (72 atoms): 395 s on 16 vCPUs (Intel Xeon).", "HSE06 force constants in VASP, 3 runs (72 atoms): 2,187 to 4,220 s each on 16 vCPUs (AMD EPYC, Intel Xeon).", "PBEsol relaxation in VASP (72 atoms): 245 s on 16 vCPUs (Intel Xeon).", "PBEsol force constants in VASP, 2 runs (72 atoms): 226 to 1,268 s each on 16 vCPUs (AMD EPYC).", "the T-matrix, and the Boltzmann equation in phono3py, with no result: 45 s on 16 vCPUs (AMD EPYC)."]}